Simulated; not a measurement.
{"formula": "Pb2TiVO6", "space_group": "I4mm", "property": "magnetic ground state among collinear orders", "method": {"name": "r²SCAN+U (U = 1.4 eV on Ti and 1 eV on V)", "program": "dft", "known_error": "On oxides and halides with a U in our tests, it told rightly whether a magnet has a net moment or is an antiferromagnet in 158 of 184, missed measured ordered moments by 0.3 μB on average, and gave an order to 10 of 11 that really have none. Its competing phases and elements may have used any of our builds. Put on one zero, their energies agreed within 0.13 meV per atom in nine of ten, but about one magnetic run in fifty ended in another state."}, "notes": ["The moments are spins alone, and a site's is that within a sphere whose radius is about 0.4 of its atom's shortest bond.", "A label such as O2 counts that element's sites, in the structure's order.", "The values with spin–orbit coupling rest on a further run, with no atom moved and the spins started along c. All the others leave it out.", "A U can give moments to a compound with one d electron that really has none, as it does the metal SrVO₃, and VO₂, whose ions really pair."], "caution": "Some of these results are doubtful; see the notes after them.", "values": {"magnetic_order": "antiferromagnetic", "kind_of_order_is_decided_in_this_method": true, "net_moment_μB_per_formula_unit": 0.0, "site_moments_μB": {"V": [0.71, -0.71], "O2": [0.08, -0.08]}, "with_spin_orbit": {"sizes_of_spin_moments_μB": {"V": 0.71}}, "without_it_on_the_same_k_points": {"sizes_of_spin_moments_μB": {"V": 0.71}}, "list_of_orders": [{"order": "the ground state's order (spins opposed in all of the V–V pairs at 5.39 Å and half at 6.01 Å)", "energy_meV_per_magnetic_atom": -5.8}, {"order": "spins opposed in half of the V–V pairs at 5.39 Å and half at 6.01 Å", "energy_meV_per_magnetic_atom": -2.6}, {"order": "parallel spins", "energy_meV_per_magnetic_atom": 0}, {"order": "spins opposed in none of the V–V pairs at 5.39 Å and all at 6.01 Å", "energy_meV_per_magnetic_atom": 0.8}]}, "structure": {"cell": {"a": 5.393, "c": 9.279}, "sites": [["Pb", "4b", 0, 0.5, 0], ["Ti", "2a", 0, 0, 0.2208], ["V", "2a", 0, 0, 0.7206], ["O", "2a", 0, 0, 0.4069], ["O", "2a", 0, 0, 0.8993], ["O", "8c", 0.2489, 0.2489, 0.6627]], "relaxed_in": "r²SCAN+U (U = 1.4 eV on Ti and 1 eV on V)", "starting_structure": "a calculated one from the Alexandria database"}, "ground_state": {"method": "r²SCAN+U", "program": "dft", "energy_above_hull_meV_per_atom": 8}, "notes_on_the_results": {"notes": ["By their coarse meshes of k-points, the list's energies can be several meV off.", "Spins are opposed in all of the V–V pairs at 5.39 Å and in half at 6.01 Å. The spins form alternating (110) layers, 3.8 Å apart.", "This is the lowest state found from five collinear starts. The list's distances and energies, per V, are from rougher runs with fewer k-points, on the structure relaxed from parallel spins. With the two compared states relaxed and with the full k-points, this state lies 5.7 meV per V below parallel spins. The list leaves out the state without moments, which lies at +717.", "The electrons with a U may settle in several states, and this is the lowest that a search found in this cell."]}}